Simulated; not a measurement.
{"formula": "KLa5V2O13", "space_group": "C2/m", "property": "Bader charges", "method": {"name": "r²SCAN, with Bader's analysis of the density", "program": "our DFT code", "known_error": "In our tests on over 100 crystals, our DFT code's and VASP's mean charges of an element differed by 0.01 e in the median, and by about 0.3 e at most, in perchlorates, where our DFT code's match a calculation with all the electrons."}, "notes": ["Sites are numbered by element in the order of the structure's list, and are given only where an element's atoms differ by 0.05 e or more.", "A Bader charge is not an oxidation state: in a salt it's usually smaller, and in an alloy it also counts how the atoms share the space.", "Our own script averages the atoms' charges, and gives any maximum of the density on a bond between two like atoms of a non-metal or metalloid to those atoms.", "The remaining notes are on the crystal's structure and ground state.", "In a chromate or an alkali metal's vanadate, the gap in r²SCAN can be too wide, as four were by 15 to 23% in our tests."], "values": {"mean_charges_e": {"K": 0.84, "La": 2.17, "V": 2.21, "O": -1.24}, "charges_of_unlike_sites_e": {"O1": -1.36, "O2": -1.12, "O3": -1.09, "O4": -1.09, "O5": -1.16, "O6": -1.19, "O7": -1.36, "O8": -1.21, "O9": -1.37}, "mean_basin_volumes_Å3": {"K": 16.9, "La": 19.0, "V": 7.5, "O": 15.8}}, "structure": {"cell": {"a": 20.199, "b": 5.936, "c": 12.587, "beta": 118.2}, "sites": [["K", "4g", 0, 0.2487, 0], ["La", "4i", 0.0314, 0, 0.6666], ["La", "4i", 0.1908, 0, 0.4119], ["La", "4i", 0.2379, 0, 0.7427], ["La", "4i", 0.3347, 0, 0.1146], ["La", "4i", 0.3915, 0, 0.4433], ["V", "4i", 0.1551, 0, 0.0544], ["V", "4i", 0.4411, 0, 0.7416], ["O", "4h", 0, 0.2434, 0.5], ["O", "4i", 0.0801, 0, 0.9154], ["O", "4i", 0.1276, 0, 0.161], ["O", "4i", 0.3854, 0, 0.8071], ["O", "4i", 0.4668, 0, 0.1496], ["O", "8j", 0.0761, 0.2665, 0.3495], ["O", "8j", 0.1374, 0.2504, 0.7298], ["O", "8j", 0.2111, 0.2333, 0.07], ["O", "8j", 0.2169, 0.2459, 0.5823]], "relaxed_in": "r²SCAN", "starting_structure": "a calculated one from the Materials Project"}, "ground_state": {"method": "r²SCAN", "program": "our DFT code", "energy_above_hull_meV_per_atom": 0, "magnetic_order": "none"}, "run_times": {"this_property": ["Our DFT code, r²SCAN single point with Bader charges (42 atoms, 60 k-points): 33 s on 16 vCPUs (AMD EPYC)."]}}